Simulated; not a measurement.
{"formula": "NaAuS", "space_group": "Ccce", "property": "Bader charges", "method": {"name": "r²SCAN, with Bader's analysis of the density", "program": "our DFT code", "known_error": "In our tests on over 100 crystals, our DFT code's and VASP's mean charges of an element differed by 0.01 e in the median, and by about 0.3 e at most, in perchlorates, where our DFT code's match a calculation with all the electrons."}, "notes": ["A Bader charge is not an oxidation state: in a salt it's usually smaller, and in an alloy it also counts how the atoms share the space.", "Our own script averages the atoms' charges, and gives any maximum of the density on a bond between two like atoms of a non-metal or metalloid to those atoms.", "The values leave out spin–orbit coupling.", "The remaining notes are on the crystal's structure and ground state.", "The gap in r²SCAN is typically 20 to 30% too narrow, by our tests."], "structure": {"origin_choice": 2, "cell": {"a": 14.696, "b": 21.18, "c": 7.095}, "sites": [["Na", "8e", 0.247, 0.25, 0.25], ["Na", "8f", 0, 0.1369, 0.25], ["Na", "16i", 0.188, 0.065, 0.0859], ["Au", "8d", 0, 0, 0], ["Au", "8g", 0, 0.25, 0.5291], ["Au", "16i", 0.1223, 0.1268, 0.7199], ["S", "16i", 0.1293, 0.0607, 0.4609], ["S", "16i", 0.1295, 0.1878, 0.9912]], "relaxed_in": "r²SCAN", "starting_structure": "a calculated one from the Materials Project"}, "values": {"mean_charges_e": {"Na": 0.86, "Au": -0.02, "S": -0.84}, "mean_basin_volumes_Å3": {"Na": 9.7, "Au": 29.0, "S": 30.3}}, "ground_state": {"method": "r²SCAN", "program": "our DFT code", "energy_above_hull_meV_per_atom": 0, "magnetic_order": "none"}, "run_times": {"this_property": ["Our DFT code, r²SCAN single point with Bader charges (48 atoms, 40 k-points): 47 s on 16 vCPUs (Intel Xeon)."]}}